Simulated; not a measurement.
{"formula": "Ta2O5", "space_group": "C2/c", "property": "point defect", "of": {"defect": "interstitial Pd"}, "method": {"name": "HSE06 supercell at one k-point, with the atoms relaxed from where r²SCAN left them after a search in PBEsol, and corrected for its size, with r²SCAN's changes of energy in a larger supercell of 168 atoms", "program": "VASP 6.6.1, with our DFT code for the band gap and the permittivities, and pydefect 0.10.1 for the correction", "known_error": "Twelve levels of V to Ni in five semiconductors, none an oxide or halide, lay 0.2 eV too near the valence band on average and up to 0.75; those tests had no larger supercell, no relaxation in the hybrid and no 4d or 5d guest. This method failed a later check on impurities of many sorts, though it would have passed without the cases in Ge. It missed 11 of 52 measured levels, and we allowed at most a fifth. With each missed one put at a band edge, it was off by 17% of the gap on average, and a guess of mid-gap by 24%. That leaves out 54 more, which it hadn't settled or hadn't been run for. Of the 33 in hosts other than Ge it missed 2, and was off by 9%, against that guess's 24%."}, "notes": ["Charges from +4 to 0 were calculated, in a supercell of 70 atoms whose images lie 9.7 Å apart. There, at one mean-value k-point, away from Γ, VASP relaxed 30 defect structures with PBEsol, and then, with r²SCAN, the best at each charge that the defect held. A relaxation stops, often at its first step in the second functional, once it is predicted to gain under 4 meV more in the first or 8 meV in the second, and that gain is counted. One that runs out of steps may have up to 50 meV left. The size correction (after Kumagai and Oba) uses a static permittivity of 20 to 47 by axis.", "No charge more positive than +4 was calculated, though it may reach one, so a level may be missing. Each charge's spin was chosen at a k-point that splits degenerate levels, and in PBEsol unless another came close there, so a higher one may be the true one. Only its likeliest places were calculated, so a lower one may have been missed. Only the nearest neighbours are listed, so longer bonds may be left out.", "In such a compound of Ta, HSE06's gap may be too wide as well as too narrow, and the levels' depths err with it.", "The remaining notes are on the crystal's structure and ground state.", "In a wide-gap oxide of Ti, V, Nb, Ta, Mo or W, the gap in r²SCAN is typically 0 to 15% below the measured edge of absorption, by our tests."], "caution": "Some of these results are doubtful; see the notes after them.", "values": {"host_band_gap_eV": 4.7, "stable_charges": [4, 3, 2, 1, 0], "further_charges_may_be_stable": true, "transition_levels": [{"charges": "+4/+3", "above_valence_band_eV": 1.76, "below_conduction_band_eV": 2.94}, {"charges": "+3/+2", "above_valence_band_eV": 2.01, "below_conduction_band_eV": 2.69}, {"charges": "+2/+1", "above_valence_band_eV": 2.62, "below_conduction_band_eV": 2.08}, {"charges": "+1/0", "above_valence_band_eV": 2.96, "below_conduction_band_eV": 1.74}], "capture_of_a_carrier": {"charge_before": 1, "captures": "hole", "zero_phonon_line_eV": 2.62, "relaxation_energy_eV": 1.41, "mean_phonon_energy_meV": 56, "huang_rhys_factor": 25.2, "classical_barrier_to_nonradiative_capture_eV": 0.26, "emission_peak_if_radiative_eV": 1.21, "emission_width_at_300_K_eV": 0.74}}, "structure": {"cell": {"a": 12.82, "b": 4.867, "c": 5.534, "beta": 103.83}, "sites": [["Ta", "8f", 0.1403, 0.2463, 0.2653], ["O", "4e", 0, 0.1032, 0.25], ["O", "8f", 0.1103, 0.4452, 0.975], ["O", "8f", 0.2049, 0.0707, 0.6276]], "relaxed_in": "r²SCAN", "starting_structure": "a calculated one from the Open Quantum Materials Database"}, "ground_state": {"method": "r²SCAN", "program": "our DFT code", "energy_above_hull_meV_per_atom": 0, "magnetic_order": "none"}, "notes_on_the_results": {"notes": ["VASP then relaxed the perfect cell and five of the defect's structures in HSE06, on the same lattice. The perfect cell's atoms moved by up to 0.04 Å, which gained 0.08 eV, and the defect's structures were given the same moves beforehand. The valence-band top is the perfect cell's highest level, moved by r²SCAN's step from its k-point to the true top. The gap of 4.70 eV is HSE06's by our DFT code on r²SCAN's structure, plus the 0.01 eV by which relaxing widened it at the cell's k-point. These values leave out spin–orbit coupling, which narrows the ground state's gap by 0.04 eV.", "With r²SCAN, VASP also relaxed the states that are stable or nearly so in a larger supercell, of 168 atoms whose images lie 12.8 Å apart, and corrected them likewise. That changed their energies by +0.23 eV at +4, +0.09 eV at +3, −0.01 eV at +2, −0.04 eV at +1 and −0.01 eV at 0. HSE06 wasn't run in that cell, and its energies at those charges are given the same changes. A still larger cell might move a level by up to as much again, either way.", "As the Fermi level rises through the gap, the defect's charge goes from +4 to +3, then +2, then +1, then 0. (+4/+3) lies 1.76 eV above the valence-band top and 2.94 eV below the conduction-band bottom. (+3/+2) lies 2.01 eV above the valence-band top and 2.69 eV below the conduction-band bottom. (+2/+1) lies 2.62 eV above the valence-band top and 2.08 eV below the conduction-band bottom. (+1/0) lies 2.96 eV above the valence-band top and 1.74 eV below the conduction-band bottom. No negative state was found to be stable in the gap.", "Counting from the valence-band top, the study from r²SCAN's energies, in HSE06's gap of 4.69 eV on r²SCAN's structure, has (+4/+3) at 1.89 eV; (+3/+2) at 2.15 eV; (+2/+1) at 2.66 eV; (+1/0) at 2.84 eV.", "At a charge of +2, it has 5 O at 1.98 to 2.37 Å. At a charge of +1, with one unpaired electron and 71% of the atoms' spin on one Pd, it has 5 O at 2.04 to 2.29 Å. At a charge of +3, with one unpaired electron and 59% of the atoms' spin on one Pd, it has 6 O at 1.97 to 2.25 Å. At a charge of 0, it has 3 O at 1.98 to 2.37 Å. At a charge of +4, it has 6 O at 1.93 to 2.00 Å.", "The defect's own relaxation in HSE06 gained 0.05 eV at +4, 0.03 eV at +3, 0.03 eV at +2, 0.02 eV at +1 and 0.03 eV at 0.", "At a charge of +1 the defect can capture a hole from the valence-band top, which frees 2.62 eV. The atoms then move, by 2.7 amu^½ Å in mass-weighted distance, and give 1.41 eV to phonons, so the emission peaks at 1.21 eV. Of that relaxation, 0.36 eV is the correction for the cell's size, mostly for the ions' polarisation beyond it. The motion and its forces are only those within the cell. By the forces that set off that motion, the phonons' mean energy is 56 meV, and so the Huang–Rhys factor is 25. That makes the band 0.66 eV wide at half its height in the cold, and 0.74 eV at 300 K. The two states' parabolas cross 0.26 eV up, which is the classical barrier to capture without light. Any error in HSE06's gap passes into these energies. Stiff modes rule the phonons' mean energy, so the Huang–Rhys factor is a lower bound. This isn't the light of a transition within Pd's own d or f shells, which wasn't calculated. In our one test, HSE06 put the emission of C in GaN 0.6 eV too low.", "Where Pd has a partly filled d or f shell, its levels are less sure, since its starting structures and spins come from semilocal functionals, and a hybrid too can misplace such a shell. No run was made at a negative charge, since the search stops where PBEsol shows no level of the defect's own for more electrons, so such a state isn't ruled out.", "The functionals r²SCAN and HSE06 agree that this defect can turn positive (a donor level), and that it is stable at a charge of +4, +3, +2, +1 and 0. A level counts here however deep it is, and needn't dope the crystal. Further charges may be stable in each. Of the levels that can be compared, (+4/+3) differs most: r²SCAN and HSE06 put it 40% and 37% of the way up their gaps, and differ by 3% of the gap. These results aren't independent: the hybrid starts from r²SCAN's structures and spins and tries no other charge, and r²SCAN takes HSE06's band edges. The defect wasn't calculated in DD-RSH-CAM.", "Across a series of dopants between the atoms in this crystal, r²SCAN, HSE06 and DD-RSH-CAM mostly agree on the trend of the levels that all three give as values. Among 7 dopants, 13 pairs of those levels have the same charges and lie at least 5% of the gap apart in some functional, and all three put 11 of these pairs in the same order. That leaves out any level that one of them doesn't settle, on which they may agree less. On whether a dopant can turn positive, negative, both or neither anywhere in the gap, they agree for 6 of the 6 whose stable charges all three give."]}, "run_times": {"this_property": ["Our DFT code, r²SCAN single point (14 atoms, 60 k-points): 4 s on 4 vCPUs (AMD EPYC).", "Our DFT code, HSE06 single point with band energies (14 atoms, 36 k-points, bands at 7 k-points): 61 s on 16 vCPUs (AMD EPYC).", "Our DFT code, r²SCAN single point with band energies (14 atoms, 120 k-points, bands at 4 k-points): 8 s on 4 vCPUs (AMD EPYC).", "Our DFT code, r²SCAN DFPT Γ-point phonons, permittivity and Born charges with their ground state (14 atoms, 60 k-points, further k-points of its own for the field's response): 23 s on 16 vCPUs (AMD EPYC).", "pydefect, finite-size charge corrections, 36 runs: 2 to 4 s each on 4 vCPUs (AMD EPYC), summing to 84 s.", "Its runs, timed or not, include those on the perfect crystal, and the semilocal search for the defect's structures."]}}